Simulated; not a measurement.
{"formula": "K2TlInCl4", "space_group": "P2/m", "property": "effective masses", "method": {"name": "r²SCAN+rVV10 without spin–orbit coupling or phonons, as the bare bands' conductivity masses, averaged over each edge's carriers at 300 K", "program": "The DFT code and BoltzTraP2 26.3.1", "known_error": "We have no test on bands as narrow as its holes', whose masses depend strongly on the functional, and whose real carriers often hop as small polarons, while in our tests the electrons' masses of 12 semiconductors were 8% off HSE06's."}, "notes": ["A carrier's mass is the harmonic mean over directions.", "The distance to the next band is the least at one k-point, among the states within 0.1 eV of the edge.", "Spin–orbit coupling on its heavy atoms can change the masses markedly.", "Coordinates of k are in the reciprocal axes of the conventional cell.", "The remaining notes are on the crystal's structure and ground state.", "Without spin–orbit coupling, the gap in r²SCAN+rVV10 of a halide of Tl or Pb is typically about 10% too narrow.", "With spin–orbit coupling a gap in r²SCAN+rVV10 is usually too narrow, so it needn't be nearer the real one than the gap without."], "structure": {"cell": {"a": 7.652, "b": 4.419, "c": 7.806, "beta": 109.08}, "sites": [["K", "1a", 0, 0, 0], ["K", "1e", 0.5, 0.5, 0], ["Tl", "1f", 0, 0.5, 0.5], ["In", "1g", 0.5, 0, 0.5], ["Cl", "2m", 0.2543, 0, 0.7603], ["Cl", "2n", 0.2475, 0.5, 0.2399]], "relaxed_in": "r²SCAN+rVV10", "starting_structure": "a calculated one from the Alexandria database"}, "values": {"electron_mass_mₑ": 0.51, "electron_masses_by_direction_mₑ": {"along b": 0.45, "along a": 0.46, "normal to the ab plane": 0.66}, "electron_density_of_states_mass_mₑ": 0.5, "effective_density_of_conduction_states_at_300_K_per_cm3": 8.9e+18, "conduction_bottom_at": "zone-boundary point k = (0, 0, 0.5)", "distance_to_the_next_conduction_band_eV": 0.26, "hole_mass_mₑ": 6.7, "hole_masses_by_direction_mₑ": {"at 3° from c": 4.2, "along b": 7.3, "at 3° from the normal to the bc plane": 13}, "hole_density_of_states_mass_mₑ": 9.2, "effective_density_of_valence_states_at_300_K_per_cm3": 7e+20, "valence_top_at": "zone-boundary point k = (0.5, 0.5, 0)", "distance_to_the_next_valence_band_eV": 0.68}, "ground_state": {"method": "r²SCAN+rVV10", "program": "dft", "energy_above_hull_meV_per_atom": 53, "magnetic_order": "none"}, "run_times": {"this_property": ["r²SCAN+rVV10 single point with band energies, 5 runs (8 atoms, 36 k-points): from 3 s (bands at 72 k-points) to 16 s (bands at 320 k-points) on 16 vCPUs, summing to 53 s.", "BoltzTraP2, band interpolation and Boltzmann transport (8 atoms, 3 bands, 546 irreducible k-points): 6 s on 4 vCPUs (Intel Xeon).", "Together these used 15 vCPU-minutes."]}}